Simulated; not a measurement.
{"formula": "La4Ni3O10", "space_group": "Cmce", "property": "sound speeds, the Debye temperature, and rough estimates of the thermal conductivity", "method": {"name": "Christoffel's equation for sound, starting from the crystal as relaxed in AM05", "program": "VASP 6.6.1", "in_general": "The elastic constants, from strained cells in the ground state's own method, give the speeds and the Debye temperature. Cahill's model gives the conductivity of a glass, and Slack's formula a rough one for the crystal, with no scattering calculated and the anharmonicity guessed from Poisson's ratio. In our test on 51 measured crystals, with r²SCAN's elastic constants, Slack's was typically off by a factor of 2.6, either way. The ground state's own program gives the stresses. Our own scripts fit the elastic constants to them, and apply the published formulas."}, "values": {"longitudinal_sound_speed_of_a_polycrystal_in_km/s": null, "shear_sound_speed_of_a_polycrystal_in_km/s": null, "Debye_mean_of_the_sound_speeds_in_km/s": null, "highest_sound_speed_in_any_direction_in_km/s": null, "lowest_sound_speed_in_any_direction_in_km/s": null, "acoustic_impedance_of_a_polycrystal_in_MRayl": null, "Debye_temperature_from_the_elastic_constants_in_K": null, "least_lattice_thermal_conductivity_at_300_K_by_Cahill's_model_in_W/(m_K)": null, "lattice_thermal_conductivity_at_300_K_by_Slack's_formula_in_W/(m_K)": null}, "structure": {"cell": {"a": 5.362, "b": 27.37, "c": 5.436}, "sites": [["La", "8f", 0, 0.0671, 0.5013], ["La", "8f", 0, 0.1979, 0.4905], ["Ni", "4a", 0, 0, 0], ["Ni", "8f", 0, 0.1397, 0.9983], ["O", "8e", 0.25, 0.0063, 0.25], ["O", "8e", 0.25, 0.1342, 0.25], ["O", "8e", 0.25, 0.3554, 0.25], ["O", "8f", 0, 0.0704, 0.9539], ["O", "8f", 0, 0.2154, 0.0311]], "relaxed_in": "AM05", "starting_structure": "a measured one from the Crystallography Open Database"}, "notes_on_the_results": {"notes": ["Sound, from the elastic constants by VASP's AM05: not settled, since a strained cell's calculation failed."]}, "run_times": {"this_calculation": ["The learned potential PET-OMat, finite-difference Hessian to precondition DFT's relaxation (34 atoms): 19 s on 4 vCPUs (AMD EPYC).", "VASP, AM05 relaxation in a fixed cell for the elastic constants, unfinished (34 atoms, 11×11×11 k-mesh): 5.0 h on 32 vCPUs (Intel Xeon).", "Together these used 160 vCPU-hours."]}}